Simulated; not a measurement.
{"material": "amorphous Al₂Hf₂O₇ on monolayer WS₂", "family": "amorphous insulators on monolayer channels", "design": {"channel": "WS2", "host": "Hf", "guest": "Al", "share": 0.5, "nitrogen": 0}, "what": "one cell of amorphous Al₂Hf₂O₇", "formula": "Al20Hf20O70", "method": "Quenched from the melt with the learned potential PET-MAD, which also gave the vibrations, and relaxed with its cell in r²SCAN (our DFT code). The gap with vibrations is from one snapshot, so its difference from the gap at rest is noisy. A gap is at Γ. It passes over one filled level for every 20 anions, and up to as many empty ones that are spread over fewer than ten atoms. The optical permittivity is from r²SCAN in VASP.", "check_against_measurements": {"summary": "This method failed its check, against 20 barriers for holes by photoemission on MoS₂ and WS₂ of one or more layers. A change of insulator was 1.31 eV off (root mean square), where 0.5 was allowed and predicting no change gives 1.28. The values were 1.0 eV off, and the worst, one each of TiO₂ and ZnO, 2.5 eV. Three changes of channel on silica were 0.95 eV off, against 0.57. Six conduction edges by internal photoemission were from 0.4 eV too low to 1.4 eV too high. These figures are from before hydrogen was tethered to the anions in the melt. The channel's gap, which the barrier for electrons subtracts, is unchecked, as are the density, the permittivity and the bonds.", "properties": {}}, "caveats": ["By our own rule, a cell is partly crystallised if its cations' strongest Bragg peak is over half a perfect crystal's. Glassy ones have 0.15 to 0.4 of it, and some lie between.", "The hybrid's gaps of these glasses can miss those of real films by about 2 eV either way. Silica's is 9.9 eV against a measured 8.9 (Afanas'ev and Stesmans, 2000)."], "quench_ps": 13.8, "partly_crystallised": false, "density_g_cm3": 6.605, "optical_permittivity_zz": 3.562, "gap_ev": {"r2scan": 4.712, "hse06": 5.762, "dielectric_dependent_pbe0": 6.805, "dielectric_dependent_pbe0_with_vibrations": 6.727}, "cations": {"Al": {"anions_around": 4.6, "median_bond_angstrom": 1.808}, "Hf": {"anions_around": 6.6, "median_bond_angstrom": 2.128}}, "largest_force_left_ev_angstrom": 0.027, "structure_from_learned_potential": {"lattice_angstrom": [[10.969, 0.0, 0.0], [0.0, 10.969, 0.0], [0.0, 0.0, 10.969]], "sites_fractional": [["O", 0.7333, 0.0689, 0.5958], ["O", 0.1967, 0.3906, 0.5133], ["O", 0.6521, 0.5876, 0.9944], ["O", 0.3392, 0.4156, 0.8279], ["O", 0.7647, 0.4829, 0.4072], ["Al", 0.8196, 0.0378, 0.1985], ["O", 0.9248, 0.3694, 0.2627], ["O", 0.1515, 0.3417, 0.2653], ["O", 0.6757, 0.3422, 0.1348], ["Hf", 0.7596, 0.6913, 0.4604], ["O", 0.778, 0.2688, 0.4911], ["Al", 0.0032, 0.8765, 0.5022], ["O", 0.9471, 0.9695, 0.6215], ["O", 0.0989, 0.3746, 0.765], ["Al", 0.164, 0.6685, 0.1069], ["O", 0.5368, 0.0443, 0.3837], ["Al", 0.573, 0.4523, 0.0598], ["Hf", 0.0218, 0.2868, 0.1284], ["Al", 0.4526, 0.0719, 0.9956], ["Hf", 0.3657, 0.3648, 0.4787], ["Al", 0.0525, 0.5765, 0.55], ["O", 0.4783, 0.087, 0.1586], ["O", 0.2531, 0.5694, 0.0053], ["Al", 0.0926, 0.2955, 0.6023], ["O", 0.6015, 0.36, 0.9145], ["O", 0.0302, 0.2406, 0.4404], ["O", 0.8345, 0.9655, 0.8917], ["O", 0.9274, 0.3914, 0.9888], ["O", 0.8566, 0.4587, 0.7594], ["O", 0.9713, 0.2012, 0.6629], ["O", 0.0308, 0.0089, 0.414], ["Al", 0.6453, 0.6961, 0.8633], ["O", 0.1642, 0.0802, 0.7969], ["O", 0.3743, 0.4604, 0.3225], ["O", 0.5406, 0.5664, 0.1803], ["O", 0.3862, 0.1787, 0.8895], ["Hf", 0.8917, 0.1153, 0.5039], ["Hf", 0.98, 0.0526, 0.7855], ["Hf", 0.266, 0.4503, 0.165], ["O", 0.5039, 0.8007, 0.2331], ["Hf", 0.9407, 0.8252, 0.9468], ["O", 0.1289, 0.7817, 0.5043], ["O", 0.4316, 0.2592, 0.629], ["O", 0.4497, 0.4924, 0.5895], ["O", 0.6925, 0.9421, 0.1859], ["Hf", 0.7285, 0.2319, 0.9776], ["O", 0.3372, 0.2137, 0.3616], ["Al", 0.9505, 0.3458, 0.8255], ["Hf", 0.2809, 0.7536, 0.6216], ["O", 0.9792, 0.4277, 0.5455], ["O", 0.6821, 0.8347, 0.5221], ["O", 0.623, 0.8523, 0.7717], ["O", 0.8672, 0.2088, 0.8593], ["Hf", 0.7499, 0.3253, 0.3115], ["Al", 0.3257, 0.312, 0.9515], ["O", 0.6139, 0.0821, 0.9453], ["Hf", 0.6011, 0.1724, 0.549], ["Hf", 0.5126, 0.4099, 0.7539], ["Al", 0.5441, 0.6248, 0.6025], ["O", 0.2816, 0.9239, 0.6876], ["O", 0.0743, 0.5308, 0.1312], ["O", 0.0683, 0.1268, 0.1989], ["Hf", 0.109, 0.9492, 0.1533], ["Hf", 0.3242, 0.1066, 0.6957], ["O", 0.0183, 0.601, 0.8774], ["Hf", 0.211, 0.8991, 0.869], ["O", 0.0365, 0.8542, 0.7985], ["O", 0.8479, 0.1682, 0.102], ["O", 0.5669, 0.2789, 0.3794], ["Hf", 0.79, 0.4264, 0.5846], ["Al", 0.8961, 0.6163, 0.7589], ["O", 0.6364, 0.8161, 0.9851], ["O", 0.3551, 0.9511, 0.9662], ["Al", 0.1731, 0.6963, 0.362], ["O", 0.1343, 0.7995, 0.0218], ["O", 0.8071, 0.1271, 0.3301], ["O", 0.0586, 0.9973, 0.9768], ["Al", 0.6764, 0.9406, 0.8917], ["Al", 0.5741, 0.891, 0.625], ["Hf", 0.1997, 0.5445, 0.8279], ["Al", 0.0461, 0.3992, 0.3825], ["Al", 0.9581, 0.5477, 0.0238], ["Al", 0.475, 0.168, 0.3012], ["O", 0.2376, 0.9859, 0.2733], ["O", 0.7678, 0.6954, 0.267], ["O", 0.4152, 0.3793, 0.0725], ["O", 0.925, 0.6565, 0.6057], ["Al", 0.9155, 0.7641, 0.2403], ["O", 0.9003, 0.6895, 0.0799], ["O", 0.1873, 0.3177, 0.0339], ["Hf", 0.6459, 0.7159, 0.1362], ["O", 0.0783, 0.5661, 0.391], ["O", 0.1758, 0.5938, 0.6492], ["O", 0.3154, 0.6904, 0.4431], ["O", 0.573, 0.6395, 0.4374], ["Al", 0.5499, 0.9552, 0.2508], ["O", 0.5494, 0.5922, 0.7752], ["O", 0.907, 0.7959, 0.4028], ["O", 0.2681, 0.6393, 0.2254], ["O", 0.0848, 0.7678, 0.2404], ["Hf", 0.442, 0.6399, 0.3198], ["O", 0.7044, 0.5884, 0.6139], ["O", 0.9224, 0.9134, 0.1635], ["Hf", 0.1683, 0.1307, 0.3669], ["O", 0.4944, 0.0348, 0.6349], ["O", 0.8103, 0.7147, 0.8458], ["O", 0.4641, 0.7661, 0.6162], ["O", 0.2104, 0.1616, 0.5676], ["O", 0.2649, 0.7226, 0.8098], ["O", 0.6495, 0.325, 0.6636]]}, "structure_after_r2scan": {"lattice_angstrom": [[11.028, -0.265, -0.109], [-0.265, 10.789, -0.17], [-0.109, -0.17, 11.059]], "sites_fractional": [["O", 0.7181, 0.0608, 0.5912], ["O", 0.1981, 0.3841, 0.5017], ["O", 0.6493, 0.592, 0.9991], ["O", 0.3399, 0.416, 0.8299], ["O", 0.7689, 0.4838, 0.4025], ["Al", 0.8204, 0.0339, 0.1944], ["O", 0.9274, 0.3631, 0.2699], ["O", 0.151, 0.3403, 0.2645], ["O", 0.6736, 0.3508, 0.1389], ["Hf", 0.7515, 0.6871, 0.4508], ["O", 0.7764, 0.2655, 0.4916], ["Al", 0.0025, 0.87, 0.5077], ["O", 0.9395, 0.964, 0.623], ["O", 0.1042, 0.3724, 0.7597], ["Al", 0.1615, 0.6644, 0.1068], ["O", 0.5342, 0.054, 0.3805], ["Al", 0.5689, 0.4552, 0.0623], ["Hf", 0.0174, 0.2859, 0.1291], ["Al", 0.464, 0.0813, 0.9905], ["Hf", 0.3685, 0.3726, 0.4754], ["Al", 0.056, 0.5898, 0.5497], ["O", 0.4835, 0.0958, 0.1563], ["O", 0.253, 0.5686, 0.0076], ["Al", 0.0959, 0.2951, 0.5977], ["O", 0.6017, 0.3628, 0.915], ["O", 0.024, 0.2355, 0.4431], ["O", 0.8433, 0.9613, 0.9039], ["O", 0.8978, 0.3855, 0.004], ["O", 0.8607, 0.4471, 0.7575], ["O", 0.9672, 0.2038, 0.6638], ["O", 0.0267, 0.0022, 0.4197], ["Al", 0.6538, 0.6948, 0.8661], ["O", 0.1649, 0.0798, 0.7984], ["O", 0.371, 0.465, 0.3218], ["O", 0.5237, 0.576, 0.1734], ["O", 0.3914, 0.1813, 0.8822], ["Hf", 0.8835, 0.107, 0.5027], ["Hf", 0.9825, 0.043, 0.7906], ["Hf", 0.2663, 0.4485, 0.1623], ["O", 0.4947, 0.8098, 0.2327], ["Hf", 0.9437, 0.8206, 0.9542], ["O", 0.1231, 0.7712, 0.515], ["O", 0.4296, 0.2618, 0.6232], ["O", 0.4422, 0.4993, 0.5978], ["O", 0.6865, 0.9397, 0.1809], ["Hf", 0.7431, 0.2566, 0.9804], ["O", 0.3362, 0.2132, 0.3637], ["Al", 0.9524, 0.3219, 0.7882], ["Hf", 0.2919, 0.7529, 0.625], ["O", 0.9843, 0.4292, 0.5455], ["O", 0.6826, 0.8348, 0.51], ["O", 0.6456, 0.8619, 0.7641], ["O", 0.879, 0.1986, 0.8641], ["Hf", 0.7527, 0.3205, 0.3098], ["Al", 0.3196, 0.3083, 0.9476], ["O", 0.6226, 0.0909, 0.9445], ["Hf", 0.5945, 0.1768, 0.5453], ["Hf", 0.5122, 0.4089, 0.7551], ["Al", 0.5472, 0.63, 0.6057], ["O", 0.2794, 0.9235, 0.691], ["O", 0.0729, 0.5175, 0.1253], ["O", 0.0581, 0.1247, 0.2054], ["Hf", 0.1077, 0.95, 0.1578], ["Hf", 0.3242, 0.1081, 0.695], ["O", 0.0223, 0.5917, 0.8827], ["Hf", 0.2139, 0.8992, 0.8734], ["O", 0.0343, 0.8487, 0.8036], ["O", 0.8412, 0.1695, 0.1068], ["O", 0.5653, 0.2899, 0.3808], ["Hf", 0.7933, 0.4333, 0.5798], ["Al", 0.9054, 0.6094, 0.7651], ["O", 0.6358, 0.8197, 0.9773], ["O", 0.3615, 0.9563, 0.9657], ["Al", 0.1719, 0.6997, 0.3618], ["O", 0.1369, 0.7977, 0.0251], ["O", 0.8058, 0.1174, 0.3308], ["O", 0.0677, 0.9975, 0.9821], ["Al", 0.684, 0.9487, 0.8934], ["Al", 0.5968, 0.9088, 0.6218], ["Hf", 0.2031, 0.5435, 0.8289], ["Al", 0.0517, 0.3972, 0.3866], ["Al", 0.953, 0.5388, 0.0232], ["Al", 0.4706, 0.1758, 0.2994], ["O", 0.2348, 0.9909, 0.2793], ["O", 0.7578, 0.6985, 0.2578], ["O", 0.4122, 0.3747, 0.0713], ["O", 0.9258, 0.6484, 0.6144], ["Al", 0.9136, 0.7567, 0.2389], ["O", 0.907, 0.6816, 0.0829], ["O", 0.1828, 0.309, 0.0303], ["Hf", 0.6338, 0.7294, 0.1332], ["O", 0.0816, 0.5647, 0.3923], ["O", 0.1827, 0.5894, 0.6489], ["O", 0.3158, 0.7113, 0.4399], ["O", 0.5648, 0.631, 0.4372], ["Al", 0.5485, 0.9656, 0.2468], ["O", 0.5569, 0.5939, 0.7745], ["O", 0.9106, 0.7797, 0.4025], ["O", 0.2623, 0.6393, 0.2277], ["O", 0.0832, 0.7665, 0.2417], ["Hf", 0.4374, 0.6506, 0.3191], ["O", 0.7035, 0.5903, 0.6077], ["O", 0.9191, 0.9076, 0.1629], ["Hf", 0.1635, 0.1339, 0.3726], ["O", 0.4918, 0.0382, 0.6336], ["O", 0.8163, 0.7031, 0.8515], ["O", 0.4733, 0.7724, 0.6207], ["O", 0.2041, 0.159, 0.5709], ["O", 0.2696, 0.725, 0.8138], ["O", 0.6477, 0.3339, 0.6584]]}, "run_times": ["r²SCAN and HSE06 on the channel in our DFT code, 2 runs (3 to 12 atoms): 22 to 28 s each on 16 vCPUs (AMD EPYC, Intel Xeon).", "melt, quench and vibrations of the glass with PET-MAD, 6 runs (110 atoms): 1,183 to 3,055 s each on 4 vCPUs (AMD EPYC, Intel Xeon).", "r²SCAN relaxation of the glass in our DFT code, 6 runs (110 atoms): 103 to 421 s each on 16 vCPUs (AMD EPYC, Intel Xeon).", "levels of the glass in our DFT code, once with HSE06 and twice with dielectric-dependent PBE0, 6 runs (110 atoms): 289 to 497 s each on 16 vCPUs (AMD EPYC).", "melt and quench of the film with PET-MAD, 16 runs (133 atoms): 1,150 to 2,644 s each on 4 vCPUs (AMD EPYC, Intel Xeon).", "relaxation of the sheet on the film with PET-MAD and D3, 16 runs (169 atoms): 550 to 864 s each on 4 vCPUs (AMD EPYC).", "r²SCAN+rVV10 relaxation of the stack in our DFT code, 16 runs (169 atoms): 77 to 191 s each on 16 vCPUs (AMD EPYC, Intel Xeon)."]}